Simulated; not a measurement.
{"formula": "Np2Tc3Ge4", "space_group": "P2_1/c", "property": "plasma frequency and Fermi velocity", "method": {"name": "r²SCAN", "program": "The DFT code and BoltzTraP2 26.3.1", "known_error": "In our tests on 28 metals, its plasma frequencies missed the measured ones by 13% in the median and were mostly too high, most of all in the magnets Fe and FeSn, at 1.7 and 2.6 times the measured."}, "notes": ["BoltzTraP2 interpolated the bands from 1332 irreducible k-points. The sums over the Fermi surface are at 300 K, without spin–orbit coupling. The plasma frequency is Drude's, unscreened. All electrons are taken to have one mean free path λ, which isn't calculated. Correlations that make electrons heavier are left out.", "In reality an actinide's 5f bands are much changed by spin–orbit coupling and by correlation, which are left out, so these figures are only a rough guide wherever those bands reach the Fermi level.", "These are the figures of the magnetic order that is given, and can change much with that order.", "The remaining notes are on the crystal's structure and ground state.", "A partly filled 5f shell has several states in r²SCAN, and a calculation can end in one that is up to 0.1 eV per atom above the lowest, with another gap and another ranking of the magnetic orders. In our tests, r²SCAN's volumes for metals with moments on uranium, plutonium or americium ran from 6% too small to 15% too large.", "The ground state's moments on neptunium are the spins alone, without the orbital moments that spin–orbit coupling brings. The real moments on neptunium, and their order, may be quite different, and in many such metals they vanish.", "DFT can miss strong correlation in the 5f bands of neptunium, so the real states at the Fermi level may be quite different.", "r²SCAN can give a metal moments that are too large, or that the real one lacks, and can choose the wrong order."], "caution": "The crystal's structure or ground state is in some doubt; see the notes after the results.", "values": {"plasma_frequency_eV": 1.56, "rms_fermi_velocity_1e5_m_per_s": 1.73, "resistivity_times_mean_free_path_1e-16_ohm_m2": 38.3, "lowest_plasma_frequency_eV": 1.35, "highest_plasma_frequency_eV": 1.75, "resistivity_times_mean_free_path_along_best_axis_1e-16_ohm_m2": 34.1, "resistivity_times_mean_free_path_along_worst_axis_1e-16_ohm_m2": 46.3, "spin_polarisation_of_current_percent": 12}, "structure": {"cell": {"a": 6.957, "b": 8.268, "c": 5.771, "beta": 103.91}, "sites": [["Np", "4e", 0.2531, 0.0579, 0.5783], ["Tc", "2a", 0, 0, 0], ["Tc", "4e", 0.3879, 0.7079, 0.6147], ["Ge", "4e", 0.0809, 0.7504, 0.2742], ["Ge", "4e", 0.3724, 0.0966, 0.1199]], "relaxed_in": "r²SCAN", "starting_structure": "a calculated one from the Materials Project"}, "ground_state": {"method": "r²SCAN", "program": "dft", "energy_above_hull_meV_per_atom": 0, "magnetic_order": "ferromagnetic", "kind_of_order_is_decided_in_this_method": false}, "notes_on_the_results": {"notes": ["The plasma frequency is 1.75 eV along b, 1.54 along a and 1.35 normal to the ab plane, with a root mean square of 1.56.", "The resistivity times λ is 34.1 × 10⁻¹⁶ Ω m² along b, 36.5 along a and 46.3 normal to the ab plane, with a harmonic mean of 38.3.", "The mean plasma frequency is 1.16 eV for the majority spin and 1.03 eV for the minority spin, which add in squares. In these sums the two spins have 0.39 and 0.17 states per eV and atom, with root-mean-square velocities of 1.55 and 2.09 × 10⁵ m/s. With one relaxation time, the current's spin polarisation is 12%, in favour of the majority spin.", "The remaining notes are on the crystal's structure and ground state.", "The magnetic order is undecided, since the lowest states are too close to rank with confidence."]}, "run_times": {"this_property": ["r²SCAN single point with band energies, 11 runs (18 atoms, 384 k-points, spin-polarised): from 7.5 min to 11 min (both of those: bands at 320 k-points) on 16 vCPUs (AMD EPYC), summing to 94 min.", "BoltzTraP2, band interpolation and Boltzmann transport, 4 runs (18 atoms, 19 bands): from 4 s (73 irreducible k-points) to 12 s (1,332 irreducible k-points) on 4 vCPUs (AMD EPYC), summing to 25 s.", "Together these used 25 vCPU-hours."]}}